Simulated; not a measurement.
{"formula": "HgMnBr3", "space_group": "C2/m", "property": "magnetic ground state among collinear orders", "method": {"name": "r²SCAN+U+rVV10 (U = 1.7 eV on Mn)", "program": "dft", "known_error": "On oxides and halides with a U in our tests, it told rightly whether a magnet has a net moment or is an antiferromagnet in 158 of 184, missed measured ordered moments by 0.3 μB on average, and gave an order to 10 of 11 that really have none. Its competing phases and elements may have used any of our builds. Put on one zero, their energies agreed within 0.13 meV per atom in nine of ten, but about one magnetic run in fifty ended in another state."}, "notes": ["The moments are spins alone, and a site's is that within a sphere whose radius is about 0.4 of its atom's shortest bond.", "A label such as Br3 counts that element's sites, in the structure's order.", "The values with spin–orbit coupling rest on a further run, with no atom moved and the spins started along c. All the others leave it out.", "In our tests on five chlorides and bromides, the gap in r²SCAN with a U was up to 1.5 eV too narrow."], "caution": "Some of these results are doubtful; see the notes after them.", "structure": {"cell": {"a": 12.132, "b": 5.484, "c": 8.393, "beta": 96.06}, "sites": [["Hg", "4i", 0.0953, 0, 0.445], ["Mn", "4i", 0.3581, 0, 0.0645], ["Br", "4i", 0.151, 0, 0.931], ["Br", "4i", 0.2955, 0, 0.3658], ["Br", "4i", 0.4406, 0, 0.7856]], "relaxed_in": "r²SCAN+U+rVV10 (U = 1.7 eV on Mn)", "starting_structure": "a calculated one from the Alexandria database"}, "values": {"magnetic_order": "antiferromagnetic", "kind_of_order_is_decided_in_this_method": true, "net_moment_μB_per_formula_unit": 0.0, "site_moments_μB": {"Mn": [4.51, -4.51], "Br3": [0.04, -0.04]}, "with_spin_orbit": {"sizes_of_spin_moments_μB": {"Mn": 4.51}}, "without_it_on_the_same_k_points": {"sizes_of_spin_moments_μB": {"Mn": 4.51}}, "list_of_orders": [{"order": "the ground state's order (spins opposed in none of the Mn–Mn pairs at 3.72 Å, half at 3.87 Å, all at 5.48 Å and all at 7.74 Å)", "energy_meV_per_magnetic_atom": -14.4}, {"order": "spins opposed in none of the Mn–Mn pairs at 3.72 Å, half at 3.87 Å, all at 5.48 Å and none at 7.74 Å", "energy_meV_per_magnetic_atom": -14.2}, {"order": "spins opposed in all of the Mn–Mn pairs at 3.72 Å, half at 3.87 Å, all at 5.48 Å and all at 7.74 Å", "energy_meV_per_magnetic_atom": -13.5}, {"order": "spins opposed in all of the Mn–Mn pairs at 3.72 Å, half at 3.87 Å, all at 5.48 Å and none at 7.74 Å", "energy_meV_per_magnetic_atom": -13.3}, {"order": "parallel spins", "energy_meV_per_magnetic_atom": 0}]}, "ground_state": {"method": "r²SCAN+U+rVV10", "program": "dft", "energy_above_hull_meV_per_atom": 25}, "notes_on_the_results": {"notes": ["By their coarse meshes of k-points, the list's energies can be several meV off.", "Spins are parallel out to 3.72 Å, and opposed in half of the Mn–Mn pairs at 3.87 Å and in all at 5.48 Å. The spins form (1 1 −1) layers 1.8 to 2.6 Å apart, two up and two down. The pairs that Br bridges at over 140° are Mn–Br–Mn at 5.48 Å (175°), all opposed.", "This is the lowest state found from 12 collinear starts. The list's distances and energies, per Mn, are from rougher runs with fewer k-points, on the structure relaxed from parallel spins. With the full k-points, and relaxed only where that promised a gain, this state lies 14.3 meV per Mn below parallel spins. Relaxing this order promised next to no gain, so its structure is the one to which the parallel start relaxed. The list leaves out further states, from −1.2 up."]}}